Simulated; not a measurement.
{"subject": "A step of wet etching: the Si–N bond of Si(NHSiH₃)₃–NH₂, attacked in water by F⁻, with 3 further water molecules", "context": "The cluster is a free molecule that stands for one site of silicon nitride, with no lattice to hold it. The etchant is met in ammonium fluoride and buffered HF. Clusters and etchants are crossed systematically, so this needn't be a workable etch, and one step's rate isn't a film's etch rate.", "cluster_smiles": "[SiH3]N[Si:1](N[SiH3])(N[SiH3])[NH2:2]", "etchant_smiles": "[F-:3]", "numbered_atoms": "1 is the centre, 2 leaves it, and 3 or an atom like it attacks. Protons on N, O, S and halogens are free to move, so the names are of the starting forms.", "total_charge": -1, "method": {"search": "A learned potential (OrbMol-v2), with a correction for the solvent that we fitted to DFT, searched at random for the complexes, intermediates and saddles, with protons passing directly or by way of the other molecules. It kept only paths on which the named etchant breaks the named bond, though a water may bind the centre too, and which leave the cluster's other bonds whole. So an attack by another of the molecules, on another bond or on a capping group may be faster. Most of that search ran on a quicker network that we taught to copy the potential, which then refined the lowest. All structures are closed shells, so no path by way of radicals, or of the solid's own electrons and holes, was searched.", "structures_and_vibrations": "B3LYP-D4 in PySCF, in a C-PCM continuum of water with SMD's radii (but at least 2 Å for metals), then converged the lowest candidates, followed each saddle downhill to both its ends by relaxations in short steps, and gave the vibrations, by differences of its forces. Its basis is def2-SVP on H to F, and def2-TZVP on heavier atoms without the main groups' f functions, with diffuse functions on N, chalcogens and halogens. Every structure, vibration and energy here is from DFT or beyond. ", "energies": "Final energies are single points by PySCF, in the def2-TZVPD basis with density fitting, in SMD's continuum of water at 25 °C, with SMD18's radii for Br and I and at least 2 Å for each metal. Elements past Kr have def2's scalar-relativistic core potentials, and there is no other relativity, no spin–orbit coupling and no counterpoise correction. The second continuum is C-PCM, with 1.2 times the van der Waals radii (1.32 Å for H, and at least 2.4 Å for metals) and no surface tensions. The values in a vacuum are on the same structures. There most ions with two or more negative charges don't bind their last electrons, which only the basis holds in. CCSD(T) is a composite estimate of its basis limit in a vacuum, with ωB97M-V's solvation energy added: Hartree–Fock in quadruple zeta, MP2's correlation extrapolated from triple and quadruple zeta (both by PySCF), and Psi4's DLPNO-CCSD(T) less its local MP2 in triple zeta, with its normal cut-offs, but for a tight one on pairs and looser ones on triples. The bases are jun-cc-pV(n+d)Z for H, B to F and Al to Cl, cc-pwCVnZ for the d block, and aug-cc-pwCVnZ less its highest diffuse shell for the heavier p block, with core potentials from Cu on. The d block's outer cores and the heavier p block's d shells are correlated, and other cores are frozen. On 14 small reactions of ours, the local approximation was 0.014 eV (0.6% of their mean size) from canonical CCSD(T) on average, and at most 0.04 eV (3%), and bound every complex a little too weakly.", "charges_and_bond_orders": "Charges, Wiberg's bond orders (both in intrinsic atomic orbitals) and frontier levels are ωB97M-V's in SMD. Atoms are numbered by their lines in that point's own structure, and angles are in degrees.", "free_energies": "A free energy adds to each method's energy the zero-point and thermal terms of a rigid rotor and harmonic oscillator, with Grimme's free-rotor entropy for soft modes, at 1 mol/L. Each state is the lowest arrangement that was found for it, with no symmetry number or entropy of conformers, so values are for one bond. Changes of conformer and of hydrogen bonds, the moves of protons away from an intermediate's centre or within the reactants' and products' complexes, and a metal's uptake of water are all taken to be fast.", "barriers_and_rates": "The barrier is the largest rise in free energy along the path, from the separate reactants, their complex, or any intermediate that is reached before that rise's top. B3LYP-D4, with estimated thermal terms, judges which minima off the path are so reached. But where such a minimum seemed deep enough to raise the barrier, and its way in lay within about 30 kJ/mol of that top, ωB97M-V at 25 °C settles it for all methods. Every method's barrier is along the path that is lowest by ωB97M-V, which needn't be its own lowest. Rates are Eyring's, with no tunnelling or recrossing. The continuum is that of pure water at 25 °C at every temperature, which is a rough stand-in for a hot or concentrated bath, and its own entropy is counted in the energy. Bringing molecules together costs a gas's entropy here, so a barrier from the separate reactants probably grows too fast with temperature, by roughly 15 kJ/mol in 100 K, and these rates give no reliable activation energy."}, "known_errors": "These calculations missed their check against measurements, in every method. On 31 measured rates of molecules in water, ωB97M-V's barriers are 13 kJ/mol (17%) off on average, which is over a hundredfold in rate. It orders 49 of 53 clearly different pairs of molecules' rates rightly, but its differences are about as far off as the measured ones are large. Against 19 etch rates of Si, Ge and their compounds, each taken as one site's barrier, it's 27 kJ/mol (30%) off, and orders only 16 of 21 clear pairs rightly, so it doesn't predict selectivities. Its 22 activation energies are 30 kJ/mol (51%) too low on average. No molecule tested an oxidation, fluoride's attack on Si, or any bond of Si or Ge but Si–O, and nothing tested HfO₂, ZrO₂, a low-k film or any III–V compound but AlN. For Si–N bonds, ωB97M-V's barriers are 38 kJ/mol (40%) too low on average against six etch rates of silicon nitride, and they wrongly make it faster than silica in dilute HF. In our own tests, three new searches in place of the one, with an earlier and less thorough way of following them up, moved 102 barriers by 4 kJ/mol (6%) on average, 13 of them by over 10, and by at most 26. Converging and vibrating the structures again in a triple-zeta basis on every atom moved 21 smaller cases' barriers by 1.2 kJ/mol (1.4%) on average, and by at most 4. The forces leave out the grid's response. Adding it, on a finer grid, moved 34 structures' free energies by 0.3 kJ/mol on average (0.4% of a typical barrier), and by at most 3.", "separate_reactants": {"about": "The zero of every level is the cluster alone at 1 mol/L, and the etchant together with its waters at 1 mol/L, each in the continuum.", "cluster": {"centre": "Si2", "centre's_charge": 1.76, "centre's_neighbours": [{"atoms": "Si2–N1", "group": "NH₂, which leaves", "length_ang": 1.716, "bond_order": 0.82, "charge": -1.05, "hydrogen_bonds_accepted": 0}, {"atoms": "Si2–N3", "group": "NH(Si)", "length_ang": 1.729, "bond_order": 0.73, "charge": -1.2, "hydrogen_bonds_accepted": 0, "angle_from_the_leaving_atom": 116}, {"atoms": "Si2–N5", "group": "NH(Si)", "length_ang": 1.72, "bond_order": 0.76, "charge": -1.19, "hydrogen_bonds_accepted": 0, "angle_from_the_leaving_atom": 109}, {"atoms": "Si2–N7", "group": "NH(Si)", "length_ang": 1.724, "bond_order": 0.75, "charge": -1.2, "hydrogen_bonds_accepted": 0, "angle_from_the_leaving_atom": 110}], "highest_filled_eV": -9.426, "lowest_empty_eV": 0.859}, "etchant_with_its_waters": {"molecules": "F⁻ + 3 H₂O", "highest_filled_eV": -11.043, "imaginary_modes_counted_as_real_per_cm": ["44i"]}}, "mechanism": "associative: the centre takes a new group, and the bond breaks afterwards", "lowest_path_found": [{"point": "the reactants' complex", "molecules": "Si₄H₁₄N₄ + F⁻ + 3 H₂O", "free_energy_at_25_C_kJ_per_mol": {"ωB97M-V": 27.8, "PBE0-D3(BJ)": 24.7, "r²SCAN-D4": 21.0, "LC-ωPBE-D3(BJ)": 31.0, "CCSD(T)": 30.0}, "energy_without_thermal_terms_by_ωB97M-V_kJ_per_mol": -43.4, "centre": "Si3", "centre's_charge": 1.74, "centre's_neighbours": [{"atoms": "Si3–N8", "group": "NH₂, which leaves", "length_ang": 1.732, "bond_order": 0.78, "charge": -1.01, "hydrogen_bonds_accepted": 1}, {"atoms": "Si3–N2", "group": "NH(Si)", "length_ang": 1.711, "bond_order": 0.8, "charge": -1.19, "hydrogen_bonds_accepted": 0, "angle_from_the_leaving_atom": 107}, {"atoms": "Si3–N4", "group": "NH(Si)", "length_ang": 1.734, "bond_order": 0.74, "charge": -1.18, "hydrogen_bonds_accepted": 1, "angle_from_the_leaving_atom": 104}, {"atoms": "Si3–N6", "group": "NH(Si)", "length_ang": 1.725, "bond_order": 0.76, "charge": -1.19, "hydrogen_bonds_accepted": 0, "angle_from_the_leaving_atom": 118}], "imaginary_modes_counted_as_real_per_cm": ["11i"]}, {"point": "saddle 1", "what": "Between the two ends of its descents, Si3–F9 forms.", "unstable_mode_per_cm": "116i", "that_mode_mostly_changes": ["Si3–F9"], "free_energy_at_25_C_kJ_per_mol": {"ωB97M-V": 51.8, "PBE0-D3(BJ)": 56.5, "r²SCAN-D4": 47.2, "LC-ωPBE-D3(BJ)": 59.0, "CCSD(T)": 58.7}, "energy_without_thermal_terms_by_ωB97M-V_kJ_per_mol": -25.8, "centre": "Si3", "centre's_charge": 1.72, "centre's_neighbours": [{"atoms": "Si3–N8", "group": "NH₂, which leaves", "length_ang": 1.756, "bond_order": 0.73, "charge": -0.99, "hydrogen_bonds_accepted": 1}, {"atoms": "Si3–N2", "group": "NH(Si)", "length_ang": 1.731, "bond_order": 0.76, "charge": -1.18, "hydrogen_bonds_accepted": 0, "angle_from_the_leaving_atom": 117}, {"atoms": "Si3–N4", "group": "NH(Si)", "length_ang": 1.777, "bond_order": 0.66, "charge": -1.18, "hydrogen_bonds_accepted": 0, "angle_from_the_leaving_atom": 98}, {"atoms": "Si3–N6", "group": "NH(Si)", "length_ang": 1.734, "bond_order": 0.76, "charge": -1.18, "hydrogen_bonds_accepted": 0, "angle_from_the_leaving_atom": 119}, {"atoms": "Si3–F9", "group": "F", "length_ang": 2.239, "bond_order": 0.2, "charge": -0.67, "hydrogen_bonds_accepted": 2, "angle_from_the_leaving_atom": 81}]}, {"point": "intermediate 1", "what": "an adduct", "molecules": "Si₄H₁₄N₄F⁻ + 3 H₂O", "free_energy_at_25_C_kJ_per_mol": {"ωB97M-V": 41.5, "PBE0-D3(BJ)": 46.7, "r²SCAN-D4": 33.7, "LC-ωPBE-D3(BJ)": 50.9, "CCSD(T)": 44.7}, "energy_without_thermal_terms_by_ωB97M-V_kJ_per_mol": -42.2, "centre": "Si3", "centre's_charge": 1.72, "centre's_neighbours": [{"atoms": "Si3–N8", "group": "NH₂, which leaves", "length_ang": 1.836, "bond_order": 0.62, "charge": -0.98, "hydrogen_bonds_accepted": 1}, {"atoms": "Si3–N2", "group": "NH(Si)", "length_ang": 1.766, "bond_order": 0.7, "charge": -1.16, "hydrogen_bonds_accepted": 1, "angle_from_the_leaving_atom": 94}, {"atoms": "Si3–N4", "group": "NH(Si)", "length_ang": 1.771, "bond_order": 0.69, "charge": -1.15, "hydrogen_bonds_accepted": 1, "angle_from_the_leaving_atom": 93}, {"atoms": "Si3–N6", "group": "NH(Si)", "length_ang": 1.753, "bond_order": 0.73, "charge": -1.17, "hydrogen_bonds_accepted": 0, "angle_from_the_leaving_atom": 97}, {"atoms": "Si3–F9", "group": "F", "length_ang": 1.842, "bond_order": 0.35, "charge": -0.62, "hydrogen_bonds_accepted": 0, "angle_from_the_leaving_atom": 177}]}, {"point": "saddle 2", "what": "Between the two ends of its descents, H27 moves from O11 to N8.", "unstable_mode_per_cm": "886i", "that_mode_mostly_changes": ["N8–H27", "O11–H27"], "free_energy_at_25_C_kJ_per_mol": {"ωB97M-V": 38.5, "PBE0-D3(BJ)": 39.1, "r²SCAN-D4": 22.8, "LC-ωPBE-D3(BJ)": 46.2, "CCSD(T)": 42.8}, "energy_without_thermal_terms_by_ωB97M-V_kJ_per_mol": -34.3, "note": "By ωB97M-V, with the thermal terms, it lies under a neighbouring minimum, and so is no barrier from that side.", "centre": "Si3", "centre's_charge": 1.73, "centre's_neighbours": [{"atoms": "Si3–N8", "group": "NH₂, which leaves", "length_ang": 1.878, "bond_order": 0.56, "charge": -0.9, "hydrogen_bonds_accepted": 1}, {"atoms": "Si3–N2", "group": "NH(Si)", "length_ang": 1.767, "bond_order": 0.69, "charge": -1.16, "hydrogen_bonds_accepted": 1, "angle_from_the_leaving_atom": 93}, {"atoms": "Si3–N4", "group": "NH(Si)", "length_ang": 1.749, "bond_order": 0.73, "charge": -1.17, "hydrogen_bonds_accepted": 0, "angle_from_the_leaving_atom": 92}, {"atoms": "Si3–N6", "group": "NH(Si)", "length_ang": 1.753, "bond_order": 0.73, "charge": -1.17, "hydrogen_bonds_accepted": 0, "angle_from_the_leaving_atom": 95}, {"atoms": "Si3–F9", "group": "F", "length_ang": 1.811, "bond_order": 0.38, "charge": -0.62, "hydrogen_bonds_accepted": 0, "angle_from_the_leaving_atom": 178}], "other_changing_bonds": [{"atoms": "N8–H27", "length_ang": 1.349, "bond_order": 0.4}, {"atoms": "O11–H27", "length_ang": 1.177, "bond_order": 0.47}], "other_imaginary_modes_counted_as_real_per_cm": ["11i"]}, {"point": "intermediate 2", "what": "an adduct", "molecules": "Si₄H₁₅N₄F + OH⁻ + 2 H₂O", "free_energy_at_25_C_kJ_per_mol": {"ωB97M-V": 34.4, "PBE0-D3(BJ)": 37.0, "r²SCAN-D4": 22.0, "LC-ωPBE-D3(BJ)": 42.4, "CCSD(T)": 37.7}, "energy_without_thermal_terms_by_ωB97M-V_kJ_per_mol": -50.9, "centre": "Si3", "centre's_charge": 1.74, "centre's_neighbours": [{"atoms": "Si3–N8", "group": "NH₃, which leaves", "length_ang": 1.966, "bond_order": 0.46, "charge": -0.78, "hydrogen_bonds_accepted": 0}, {"atoms": "Si3–N2", "group": "NH(Si)", "length_ang": 1.757, "bond_order": 0.71, "charge": -1.17, "hydrogen_bonds_accepted": 1, "angle_from_the_leaving_atom": 91}, {"atoms": "Si3–N4", "group": "NH(Si)", "length_ang": 1.738, "bond_order": 0.75, "charge": -1.18, "hydrogen_bonds_accepted": 0, "angle_from_the_leaving_atom": 91}, {"atoms": "Si3–N6", "group": "NH(Si)", "length_ang": 1.744, "bond_order": 0.74, "charge": -1.18, "hydrogen_bonds_accepted": 0, "angle_from_the_leaving_atom": 91}, {"atoms": "Si3–F9", "group": "F", "length_ang": 1.761, "bond_order": 0.42, "charge": -0.61, "hydrogen_bonds_accepted": 0, "angle_from_the_leaving_atom": 179}]}, {"point": "saddle 3", "what": "Between the two ends of its descents, Si3–N8 breaks.", "unstable_mode_per_cm": "99i", "that_mode_mostly_changes": ["Si3–N8"], "free_energy_at_25_C_kJ_per_mol": {"ωB97M-V": 59.9, "PBE0-D3(BJ)": 65.2, "r²SCAN-D4": 51.7, "LC-ωPBE-D3(BJ)": 72.8, "CCSD(T)": 64.8}, "energy_without_thermal_terms_by_ωB97M-V_kJ_per_mol": -8.0, "centre": "Si3", "centre's_charge": 1.8, "centre's_neighbours": [{"atoms": "Si3–N8", "group": "NH₃, which leaves", "length_ang": 2.745, "bond_order": 0.12, "charge": -0.84, "hydrogen_bonds_accepted": 0}, {"atoms": "Si3–N2", "group": "NH(Si)", "length_ang": 1.722, "bond_order": 0.78, "charge": -1.17, "hydrogen_bonds_accepted": 1, "angle_from_the_leaving_atom": 79}, {"atoms": "Si3–N4", "group": "NH(Si)", "length_ang": 1.699, "bond_order": 0.81, "charge": -1.21, "hydrogen_bonds_accepted": 0, "angle_from_the_leaving_atom": 83}, {"atoms": "Si3–N6", "group": "NH(Si)", "length_ang": 1.712, "bond_order": 0.78, "charge": -1.18, "hydrogen_bonds_accepted": 0, "angle_from_the_leaving_atom": 80}, {"atoms": "Si3–F9", "group": "F", "length_ang": 1.675, "bond_order": 0.53, "charge": -0.59, "hydrogen_bonds_accepted": 1, "angle_from_the_leaving_atom": 173}]}, {"point": "the products' complex", "molecules": "Si₄H₁₃N₃OF⁻ + NH₃ + 2 H₂O", "free_energy_at_25_C_kJ_per_mol": {"ωB97M-V": -17.6, "PBE0-D3(BJ)": -6.7, "r²SCAN-D4": -23.4, "LC-ωPBE-D3(BJ)": -5.2, "CCSD(T)": -13.9}, "energy_without_thermal_terms_by_ωB97M-V_kJ_per_mol": -96.7, "centre": "Si3", "centre's_charge": 1.76, "centre's_neighbours": [{"atoms": "Si3–N8", "group": "NH₃, which leaves", "length_ang": 3.916, "bond_order": 0, "charge": -0.84, "hydrogen_bonds_accepted": 1}, {"atoms": "Si3–N2", "group": "NH(Si)", "length_ang": 1.752, "bond_order": 0.72, "charge": -1.18, "hydrogen_bonds_accepted": 0}, {"atoms": "Si3–N4", "group": "NH(Si)", "length_ang": 1.755, "bond_order": 0.71, "charge": -1.18, "hydrogen_bonds_accepted": 0}, {"atoms": "Si3–N6", "group": "NH(Si)", "length_ang": 1.746, "bond_order": 0.72, "charge": -1.18, "hydrogen_bonds_accepted": 0}, {"atoms": "Si3–F9", "group": "F", "length_ang": 1.805, "bond_order": 0.38, "charge": -0.62, "hydrogen_bonds_accepted": 0}, {"atoms": "Si3–O12", "group": "OH", "length_ang": 1.789, "bond_order": 0.53, "charge": -0.86, "hydrogen_bonds_accepted": 2}]}], "barrier": {"at_25_C_kJ_per_mol": {"ωB97M-V": 59.9, "PBE0-D3(BJ)": 65.2, "r²SCAN-D4": 51.7, "LC-ωPBE-D3(BJ)": 72.8, "CCSD(T)": 64.8, "ωB97M-V in C-PCM": 63.5}, "range_over_the_methods_kJ_per_mol": 21.1, "that_range_as_percent_of_ωB97M-V's_barrier": 35, "by_ωB97M-V_it_runs": "from the separate reactants to saddle 3", "its_parts_by_ωB97M-V_kJ_per_mol": {"energy_in_a_vacuum": -20.2, "the_continuum": 12.1, "zero_point_energy": 8.9, "thermal_enthalpy": -2.4, "minus_T_times_entropy": 61.3}, "the_same_rise_by_the_structures'_B3LYP-D4_kJ_per_mol": 73.0}, "rates": [{"celsius": 25, "barrier_by_ωB97M-V_kJ_per_mol": 59.9, "log10_of_the_rate_per_second_with_1_mol_per_L_of_etchant": {"ωB97M-V": 2.3, "PBE0-D3(BJ)": 1.4, "r²SCAN-D4": 3.7, "LC-ωPBE-D3(BJ)": 0.0, "CCSD(T)": 1.4, "ωB97M-V in C-PCM": 1.7}, "log10_of_the_dilute_rate_constant_from_the_separate_reactants_by_ωB97M-V_L_per_mol_s": 2.3}, {"celsius": 80, "barrier_by_ωB97M-V_kJ_per_mol": 71.0, "log10_of_the_rate_per_second_with_1_mol_per_L_of_etchant": {"ωB97M-V": 2.4, "PBE0-D3(BJ)": 1.6, "r²SCAN-D4": 3.6, "LC-ωPBE-D3(BJ)": 0.4, "CCSD(T)": 1.6, "ωB97M-V in C-PCM": 1.8}}], "net_reaction": {"about": "That bond's reaction with the neutral reagent, between separate molecules in the continuum with no explicit water, each at 1 mol/L but for water, which is pure. Against eight measured equilibria, ωB97M-V's net reactions are 28 kJ/mol (109%) too favourable for the four in which HF replaces a borate's OH, and 6 (47%) off on average for the rest. Against the NBS tables (Wagman et al., J. Phys. Chem. Ref. Data 11, Suppl. 2, 1982), ωB97M-V in SMD hydrates a lone HF 14 kJ/mol (43%) too weakly, and a water 4 kJ/mol (16%) too strongly, which by itself makes the side with HF too high.", "smiles": "F + N[Si](N[SiH3])(N[SiH3])N[SiH3] >> F[Si](N[SiH3])(N[SiH3])N[SiH3] + N", "free_energy_at_25_C_kJ_per_mol": {"ωB97M-V": -90.6, "PBE0-D3(BJ)": -86.0, "r²SCAN-D4": -94.6, "LC-ωPBE-D3(BJ)": -86.3, "CCSD(T)": -90.5}, "energy_without_thermal_terms_by_ωB97M-V_kJ_per_mol": -89.8}, "other_saddles_or_held_points": {"about": "These are the structures' own B3LYP-D4 energies, with no thermal terms, above the reactants' complex. None is on the paths above.", "list": [{"between": ["intermediate 2", "an adduct"], "is_a_saddle": true, "energy_kJ_per_mol": 56.0, "changing_bonds_ang": ["N–H 1.34", "O–H 1.19"]}, {"between": ["the products' complex", "an adduct"], "is_a_saddle": true, "energy_kJ_per_mol": 58.8, "changing_bonds_ang": ["Si–N 2.52"]}]}, "starts_in_the_search": 9615, "series": ["Si–NH₂, with NH₂ or NHSiH₃ on the centre, in which what changes is the number of NHSiH₃ groups on the centre", "Si(NHSiH₃)₃–NH₂ with each etchant"], "structures_ang": {"the separate cluster": ["N -1.683 1.967 0.838", "Si -0.598 0.756 0.290", "N 0.693 1.296 -0.725", "Si 1.184 0.576 -2.216", "N 0.126 0.011 1.661", "Si 1.791 -0.418 1.836", "N -1.451 -0.433 -0.621", "Si -1.485 -2.130 -0.303", "H -1.323 2.717 1.427", "H -2.371 2.342 0.186", "H 1.184 2.150 -0.459", "H 2.419 1.266 -2.667", "H 1.474 -0.873 -2.068", "H 0.166 0.707 -3.294", "H -0.473 -0.176 2.466", "H 2.691 0.764 1.925", "H 2.274 -1.250 0.705", "H 1.926 -1.196 3.094", "H -2.026 -0.116 -1.403", "H -2.265 -2.776 -1.390", "H -2.129 -2.464 0.996", "H -0.123 -2.722 -0.276"], "the reactants' complex": ["Si 2.095 -1.627 -0.896", "N 0.505 -1.037 -0.578", "Si -0.018 0.588 -0.688", "N 0.054 1.513 0.778", "Si -1.190 2.434 1.562", "N 1.061 1.373 -1.782", "Si 1.641 2.999 -1.680", "N -1.703 0.554 -1.087", "F -0.980 -2.662 1.336", "O -0.287 -4.912 0.256", "O -3.076 -1.134 0.843", "O 0.236 -0.876 2.828", "H 2.459 -1.485 -2.330", "H 3.155 -0.932 -0.114", "H 2.130 -3.068 -0.539", "H -0.076 -1.662 0.001", "H 0.997 1.724 1.111", "H -2.105 1.585 2.364", "H -2.020 3.170 0.574", "H -0.529 3.407 2.466", "H 1.251 0.900 -2.666", "H 2.405 3.288 -2.919", "H 2.534 3.196 -0.509", "H 0.541 3.992 -1.556", "H -2.174 1.450 -1.223", "H -1.955 -0.057 -1.864", "H 0.574 -4.744 -0.153", "H -0.542 -4.040 0.671", "H -2.672 -0.489 0.218", "H -2.326 -1.747 1.050", "H 0.230 -0.113 2.222", "H -0.215 -1.589 2.304"], "saddle 1": ["Si -1.111 2.020 -1.951", "N -1.350 1.030 -0.568", "Si -0.114 0.252 0.362", "N 1.309 1.120 -0.252", "Si 2.625 0.617 -1.231", "N 0.005 0.665 2.041", "Si 1.432 1.203 2.834", "N 0.355 -1.364 -0.143", "F -1.908 -0.879 1.082", "O -0.576 -1.833 -2.702", "O -2.959 -2.043 -1.073", "O -1.271 -2.529 2.995", "H -0.357 1.350 -3.048", "H -2.455 2.370 -2.485", "H -0.398 3.294 -1.662", "H -2.309 0.758 -0.365", "H 1.318 2.119 -0.048", "H 3.326 -0.564 -0.653", "H 3.598 1.736 -1.331", "H 2.238 0.227 -2.616", "H -0.767 0.375 2.638", "H 1.846 2.579 2.446", "H 1.154 1.215 4.296", "H 2.612 0.325 2.606", "H -0.189 -2.110 0.286", "H -0.150 -1.620 -1.818", "H 1.342 -1.588 -0.010", "H -2.231 -1.973 -1.723", "H -2.592 -1.617 -0.259", "H -1.511 -1.894 2.267", "H -0.513 -1.010 -3.210", "H -0.399 -2.232 3.295"], "intermediate 1": ["Si -0.065 2.304 2.164", "N -0.154 0.626 1.767", "Si 0.452 -0.093 0.271", "N -0.665 -0.439 -1.059", "Si -1.497 0.769 -1.973", "N 2.169 -0.073 -0.082", "Si 3.048 1.162 -0.890", "N 0.365 -1.808 0.920", "F 0.450 1.631 -0.379", "O -3.028 -0.047 1.575", "O -2.150 -2.680 1.361", "O 1.097 -1.658 -2.992", "H -0.409 2.416 3.612", "H 1.276 2.926 2.001", "H -1.048 3.138 1.427", "H -0.182 0.002 2.572", "H -1.193 -1.304 -0.945", "H -2.223 1.793 -1.177", "H -0.618 1.473 -2.940", "H -2.531 0.053 -2.777", "H 2.687 -0.922 0.130", "H 2.555 1.485 -2.256", "H 4.446 0.662 -1.054", "H 3.149 2.448 -0.148", "H -1.188 -2.363 1.189", "H 0.750 -2.489 0.261", "H 0.899 -1.936 1.782", "H -2.115 0.317 1.582", "H -2.414 -3.137 0.549", "H 0.485 -2.025 -3.647", "H -2.860 -1.013 1.485", "H 0.511 -1.216 -2.329"], "saddle 2": ["Si -0.687 -2.670 1.518", "N 0.299 -1.314 1.106", "Si -0.314 0.262 0.592", "N -0.361 0.663 -1.109", "Si -1.532 0.149 -2.252", "N -1.142 1.277 1.757", "Si -2.822 1.278 2.118", "N 1.361 1.080 0.821", "F -1.904 -0.566 0.337", "O 1.887 -2.085 -1.290", "O 3.054 0.337 -0.897", "O 2.309 1.802 -3.013", "H -1.321 -3.313 0.339", "H 0.218 -3.686 2.131", "H -1.755 -2.398 2.516", "H 1.219 -1.318 1.544", "H 0.444 1.146 -1.503", "H -1.094 0.660 -3.584", "H -2.900 0.686 -2.020", "H -1.664 -1.328 -2.389", "H -0.589 1.986 2.234", "H -3.327 0.027 2.743", "H -3.703 1.566 0.953", "H -3.055 2.371 3.107", "H 1.731 0.949 1.766", "H 1.296 2.094 0.699", "H 2.298 0.677 -0.061", "H 2.419 -1.251 -1.224", "H 3.950 0.441 -0.544", "H 2.630 1.251 -2.245", "H 1.231 -1.953 -0.573", "H 1.823 1.181 -3.575"], "intermediate 2": ["Si -1.544 -1.108 2.573", "N -1.316 -0.170 1.138", "Si -0.229 -0.599 -0.173", "N 1.326 0.168 -0.297", "Si 2.762 -0.318 0.512", "N -0.697 -1.845 -1.301", "Si -0.341 -3.525 -1.171", "N -1.027 0.788 -1.315", "F 0.480 -1.833 0.863", "O -0.359 3.329 -0.416", "O -0.109 2.461 2.045", "O 1.711 2.909 -1.900", "H -2.682 -0.493 3.311", "H -0.362 -1.078 3.471", "H -1.896 -2.533 2.335", "H -2.100 0.443 0.918", "H 1.417 1.027 -0.842", "H 3.258 -1.663 0.116", "H 3.823 0.662 0.147", "H 2.658 -0.315 1.996", "H -1.199 -1.577 -2.144", "H -0.896 -4.183 -2.387", "H 1.113 -3.832 -1.130", "H -0.960 -4.188 0.008", "H -2.038 0.667 -1.428", "H -0.633 0.763 -2.260", "H -0.866 1.769 -0.957", "H -0.927 4.087 -0.614", "H -0.402 1.541 1.896", "H -0.212 2.869 1.125", "H 0.878 3.135 -1.351", "H 1.372 2.643 -2.767"], "saddle 3": ["Si 0.273 1.196 2.909", "N 0.423 -0.054 1.711", "Si 0.566 0.190 0.012", "N -0.655 -0.475 -0.964", "Si -0.511 -0.953 -2.608", "N 2.092 0.249 -0.762", "Si 2.883 1.636 -1.428", "N 1.321 -2.440 0.235", "F 0.240 1.833 0.023", "O -2.295 -1.459 2.009", "O -2.667 2.358 -0.257", "O -3.350 -0.145 0.023", "H 0.287 0.531 4.236", "H 1.381 2.187 2.872", "H -1.002 1.935 2.751", "H 0.806 -0.933 2.053", "H -1.633 -0.411 -0.605", "H 0.462 -2.064 -2.789", "H -1.845 -1.417 -3.069", "H -0.067 0.143 -3.514", "H 2.613 -0.624 -0.804", "H 2.033 2.332 -2.427", "H 4.120 1.162 -2.097", "H 3.262 2.639 -0.398", "H 0.481 -2.899 0.593", "H 1.466 -2.809 -0.707", "H 2.104 -2.774 0.802", "H -1.396 -1.084 1.963", "H -1.698 2.317 -0.212", "H -3.962 -0.548 -0.609", "H -2.768 -1.003 1.235", "H -2.962 1.389 -0.178"], "the products' complex": ["Si -1.387 0.306 3.311", "N -1.658 0.356 1.617", "Si -0.454 0.205 0.353", "N 0.408 1.637 -0.183", "Si 1.693 2.427 0.639", "N 0.071 -1.373 -0.181", "Si 1.353 -2.305 0.472", "N 2.058 0.108 -2.650", "F 0.775 0.079 1.668", "O -3.440 -1.770 -0.888", "O -0.594 -0.132 -3.505", "O -1.658 0.278 -0.968", "H -2.717 0.448 3.972", "H -0.801 -0.967 3.813", "H -0.533 1.408 3.832", "H -2.630 0.408 1.323", "H 0.040 2.116 -1.002", "H 2.010 3.664 -0.132", "H 2.952 1.636 0.706", "H 1.374 2.858 2.026", "H -0.370 -1.746 -1.018", "H 2.688 -1.648 0.422", "H 1.458 -3.544 -0.352", "H 1.142 -2.745 1.878", "H 2.709 0.774 -3.070", "H 1.795 0.475 -1.731", "H -2.787 -1.022 -0.908", "H 0.379 -0.069 -3.300", "H -3.266 -2.217 -0.047", "H -1.017 0.015 -2.627", "H 2.577 -0.758 -2.493", "H -2.172 1.098 -0.978"]}, "run_times": ["search by a learned potential (OrbMol-v2) plus a model of solvation (32 atoms): 1,222 s on 32 vCPUs (AMD EPYC).", "convergence of saddles, with the descents to their ends, by B3LYP-D4 in C-PCM water, in PySCF, 5 runs (32 atoms): 778 to 1,270 s each on 16 vCPUs (AMD EPYC).", "relaxation of the lowest candidates by B3LYP-D4 in C-PCM water, in PySCF, 5 runs (32 atoms): 50 to 836 s each on 16 vCPUs (AMD EPYC).", "vibrations by B3LYP-D4 in C-PCM water, in PySCF, 7 runs (32 atoms): 788 to 1,480 s each on 32 vCPUs (AMD EPYC, Intel Xeon).", "search by a learned potential (OrbMol-v2) plus a model of solvation, 3 runs (10 to 22 atoms): 170 to 445 s each on 16 vCPUs (AMD EPYC, Intel Xeon).", "relaxation of the lowest candidates by B3LYP-D4 in C-PCM water, in PySCF, 2 runs (20 to 22 atoms): 279 to 413 s each on 8 vCPUs (AMD EPYC).", "vibrations by B3LYP-D4 in C-PCM water, in PySCF, 2 runs (20 to 22 atoms): 279 to 444 s each on 16 vCPUs (AMD EPYC).", "relaxation of the lowest candidates by B3LYP-D4 in C-PCM water, in PySCF, 3 runs (2 to 10 atoms): 12 to 149 s each on 4 vCPUs (AMD EPYC, Intel Xeon).", "vibrations by B3LYP-D4 in C-PCM water, in PySCF, 3 runs (2 to 10 atoms): 7 to 75 s each on 4 vCPUs (AMD EPYC, Intel Xeon).", "search by a learned potential (OrbMol-v2) plus a model of solvation, 2 runs (2 to 4 atoms): 11 to 14 s each on 4 vCPUs (AMD EPYC).", "def2-TZVPD single points in PySCF, in four functionals in SMD water, and in ωB97M-V also in C-PCM and a vacuum, 7 runs (32 atoms): 642 to 900 s each on 8 vCPUs (AMD EPYC, Intel Xeon).", "def2-TZVPD single points in PySCF, in four functionals in SMD water, and in ωB97M-V also in C-PCM and a vacuum, 5 runs (2 to 22 atoms): 11 to 417 s each on 4 vCPUs (AMD EPYC, Intel Xeon)."]}